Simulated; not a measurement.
{"formula": "CsAgPuS3", "space_group": "Cmcm", "property": "Bader charges", "method": {"name": "r²SCAN+rVV10, with Bader's analysis of the density", "program": "our DFT code", "known_error": "In our tests on over 100 crystals, our DFT code's and VASP's mean charges of an element differed by 0.01 e in the median, and by about 0.3 e at most, in perchlorates, where our DFT code's match a calculation with all the electrons."}, "notes": ["A Bader charge is not an oxidation state: in a salt it's usually smaller, and in an alloy it also counts how the atoms share the space.", "Our own script averages the atoms' charges, and gives any maximum of the density on a bond between two like atoms of a non-metal or metalloid to those atoms.", "The values leave out spin–orbit coupling.", "The remaining notes are on the crystal's structure and ground state.", "A partly filled 5f shell has several states in r²SCAN, and a calculation can end in one that is up to 0.1 eV per atom above the lowest, with another gap and another ranking of the magnetic orders.", "r²SCAN puts the filled 5f levels of plutonium too high and the empty ones too low, so the real gap may be much wider than r²SCAN's.", "r²SCAN+rVV10 can choose the wrong magnetic order, or give one to a crystal that really has none."], "caution": "The crystal's structure or ground state is in some doubt; see the notes after the results.", "values": {"mean_charges_e": {"Cs": 0.81, "Ag": 0.3, "Pu": 1.93, "S": -1.01}, "mean_basin_volumes_Å3": {"Cs": 36.2, "Ag": 19.3, "Pu": 18.8, "S": 29.3}}, "structure": {"cell": {"a": 4.115, "b": 15.036, "c": 10.478}, "sites": [["Cs", "4c", 0, 0.2589, 0.25], ["Ag", "4c", 0, 0.5454, 0.25], ["Pu", "4a", 0, 0, 0], ["S", "4c", 0, 0.9459, 0.25], ["S", "8f", 0, 0.384, 0.5373]], "relaxed_in": "r²SCAN+rVV10", "starting_structure": "a calculated one from the Alexandria database"}, "ground_state": {"method": "r²SCAN+rVV10", "program": "our DFT code", "energy_above_hull_meV_per_atom": 0, "magnetic_order": "ferromagnetic", "kind_of_order_is_decided_in_this_method": false}, "notes_on_the_results": {"notes": ["The remaining notes are on the crystal's structure and ground state.", "The ground state's moments on plutonium are the spins alone, without the orbital moments that spin–orbit coupling brings. The real moments on plutonium, and their order, may be quite different, or they may vanish.", "The magnetic order is undecided, since the lowest states are too close to rank with confidence."]}, "run_times": {"this_property": ["Our DFT code, r²SCAN+rVV10 single point with Bader charges (12 atoms, 120 k-points, spin-polarised): 48 s on 16 vCPUs (Intel Xeon)."]}}